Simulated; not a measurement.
{"property": "capture of carriers at a defect's level", "host": "monoclinic HfO₂", "formula": "HfO2", "space_group": "P2_1/c", "defect": "W on a site of Hf next to an interstitial O", "symbol": "W_Hf–O_i", "level": "(-1/-2)", "method": "Every value is calculated by DFT, and not measured, in our plane-wave PAW DFT code. Each is under its method's name: the screened hybrid HSE06; DD-r²SCAN, which is r²SCAN with a share of 1/ε∞ = 0.22 of unscreened exact exchange; the middle-range hybrid HISS; or plain r²SCAN, whose gap is too narrow. The cell has 144 sites, on r²SCAN's lattice, with one mean-value k-point and smooth cutoffs centred on 510 eV (HSE06 and HISS) and 540 eV (DD-r²SCAN and r²SCAN). Each charge's start came from a search of many sites, shapes and spins in r²SCAN and HSE06, on an earlier build, or from further HSE06 relaxations that bettered it. HSE06 relaxed those starts. To find two states that a downhill path joins, one charge's structure is then given the other charge and relaxed. Each method relaxed both states at those spins, and followed each along the line through the minima, with closed shells kept unpolarised. Lower electronic states were searched for at both minima's structures, and not at the other points. The points take a looser SCF tolerance than the default, which moved a test's energy by under 0.2 meV. Where the carrier leaves its orbital on the defect, the difference of the two curves is extended as a straight line. Levels have Kumagai and Oba's correction (Phys. Rev. B 89, 195205), and count from that method's own band edges. The ions beyond the cell are added, as a second vibration that a point charge displaces, to the relaxation energies, Huang–Rhys factors, light, barriers and cross-sections. Cross-sections follow Alkauskas, Yan and Van de Walle (Phys. Rev. B 90, 075202), on each method's anharmonic curves. All take HSE06's electron–phonon coupling with the bands within 26 meV of the edge, uncorrected for the cell's charge, and a point charge's Sommerfeld factor at HSE06's harmonic mean mass. That analysis is by our own code. There is no spin–orbit coupling, dispersion term, vibrational entropy or narrowing of the gap by vibrations.", "lab_check": {"result": "This kind missed most of the marks that were set before it was compared with measurements. Only its levels passed. The figures are HSE06's, mostly for Si, Ge and GaN, and no gate oxide or silicon nitride was checked.", "levels": "Passed in HSE06 and DD-r²SCAN, and missed in the other two. 55 of 57 were found, and missed by 0.13 eV on average (10% of the gap), and by up to 0.67. DD-r²SCAN's missed by 0.13, HISS's by 0.18 and r²SCAN's by 0.28. Differences within a host missed by 0.14 eV, which is 90% of their mean size, though those over 0.2 eV had the right sign in 93% of pairs. The only three in oxides (Ga₂O₃ and ZnO) were all about 0.4 eV too shallow (34 to 71% of their depth). HSE06's gaps of GaN and AlN are 8% too narrow, and the other hybrids' 5 to 16% too wide. Oxides' gaps may be further off.", "relaxation_energies": "Missed. 20 were too large by 0.17 eV on average (53% of the measured mean), as an offset and not a factor, and the other hybrids' were larger still. In GaN about 0.07 eV of that comes from how the measured ones are defined. Changes within a host were good to 28%, and those over 0.1 eV had the right sign in 96% of pairs. Ten phonon energies were 37% too low, largely as they leave out the ions beyond the cell.", "light": "Missed. All 16 energies were too low, by 0.45 eV on average (17%; DD-r²SCAN's missed by 12% and HISS's by 11%) and by up to 1.3 in ZnO, though changes over 0.2 eV within a host all had the right sign. Ten widths in GaN were within 11% on average, but their order was unreliable.", "cross_sections": "Missed badly. 30 of 44 got a value. The 16 that release under three times their relaxation energy were off by a median factor of 10, and by up to 10⁵. The other 14 were off by a median factor of about 6,000, and by up to 10¹⁰ or more, nearly all too low, as were all 7 at attractive centres.", "barriers": "Missed. The cross-sections' own had a value for only 11, which missed by 0.02 eV on average, or as much as their size. Of the 16 classical barriers on the curves, 8 were under 0.1 eV, and the rest were 0.12 to 2.3 eV. So a high barrier or a small cross-section here doesn't show that the real capture is slow."}, "known_error": "A random sample, of 69 levels of 25 defects, was repeated in HSE06 in a cell about twice as large, at one k-point. In gaps over 2 eV the levels moved by 0.3% of the gap on average, the relaxation energies by 1.5% of their mean and the barriers by 5% of theirs. In narrower gaps those were 1.3%, 7% and 27%, the last mostly in a few cases. Cross-sections typically moved under twofold, but at worst by over 10⁵ (in Ge). By the later, fuller set of those repeats, about one in nine distances between the minima, and one in seven Huang–Rhys factors, moved by 10% or more. Searching 26 crossings in all coordinates changed their barriers by about 20% of their mean, and lowered 5 by over 0.1 eV. In a small cell, VASP's HSE06 repeated 172 sums of the two relaxation energies to 0.3% of their mean in the wider gaps, and to 0.5% in the narrower. In one more it ended in another electronic state, and was 55% higher. A barrier that rests on an extended curve is rough. Searching 61 defects again, with three times the random moves, found a lower state at 7 of their 183 stable charges (4%).", "definitions": "Q is the mass-weighted distance along the straight line from the higher charge's minimum (x = 0) to the lower's (x = 1). A charge's relaxation energy is its energy at the other's structure above its own minimum. Its phonon energy is from the cell's curvature along Q about that minimum, and its Huang–Rhys factor counts the phonons in its relaxation. A barrier on the curves is the least classical energy at which the two states meet, with the carrier at its band's edge. Tunnelling or a crossing off the line can make a real activation energy far lower, and a repulsive centre's field adds to it. Marcus's is (released − λ)²/4λ, for the mean relaxation energy λ, where the two are within twofold. A capture is inverted if it releases more than the final charge's relaxation energy. Light's energies are vertical ones, between the level and that band's edge. They're given where they lie in the gap and both charges keep the carrier on the defect, and don't show that it glows. A width is at half height, for a Gaussian. It takes one vibration along the line for all those in the cell, and so is narrower than they would give wherever soft and stiff ones both take part. A cross-section is for direct capture by many phonons alone, into one final structure, and is the coefficient over √(3kT/m), with the density-of-states mass. It leaves out capture through excited or hydrogen-like states, other vibrations, Auger capture and light, so a real one can be far larger. The carrier is taken to be in its band, though many oxides trap holes by themselves. A host's atom between the sites, with an empty site beside it, has sometimes just swung aside by about 1 Å, with its bonds whole. A small v is a vacancy.", "notes_with_values_in_HSE06_unless_they_name_another_method": ["In this host HSE06 traps a hole with no defect, about 0.11 eV from its band's edge. So a defect binds one only by as much as its level is deeper than that.", "Some of these results are doubtful; see the notes after them."], "band_gap_eV": {"HSE06": 5.72, "DD-r²SCAN": 6.58, "HISS": 6.58, "r²SCAN": 4.59}, "level_above_valence_band_eV": {"HSE06": 4.51, "DD-r²SCAN": 4.83, "HISS": 5.0, "r²SCAN": 3.8}, "distance_between_the_minima_u½Å": {"HSE06": 3.75, "DD-r²SCAN": 3.58, "HISS": 3.76, "r²SCAN": 3.45}, "longest_move_of_an_atom_Å": {"HSE06": 0.3, "DD-r²SCAN": 0.29, "HISS": 0.31, "r²SCAN": 0.27}, "part_of_each_relaxation_energy_from_ions_beyond_the_cell_eV": 0.28, "states": [{"charge": -1, "net_spin_μB": 1, "structure_in_HSE06": "One O lies between the sites, with 1 W at 2.01 Å, 2 Hf at 2.15 to 2.22 Å and 6 O at 2.27 to 2.75 Å. One W lies on a 7-fold site of Hf, with 8 O at 1.96 to 2.33 Å. Those two atoms are 2.01 Å apart. Of the host's other atoms, these have drawn together: O–Hf from 3.73 to 2.83 Å.", "relaxation_energy_eV": {"HSE06": 1.19, "DD-r²SCAN": 1.2, "HISS": 1.28, "r²SCAN": 1.08}, "phonon_energy_meV": {"HSE06": 27, "DD-r²SCAN": 28, "HISS": 28, "r²SCAN": 27}, "Huang_Rhys_factor": {"HSE06": 37.0, "DD-r²SCAN": 36.0, "HISS": 38.0, "r²SCAN": 33.0}}, {"charge": -2, "net_spin_μB": 2, "structure_in_HSE06": "One O lies between the sites, with 1 W at 2.04 Å, 2 Hf at 2.09 to 2.12 Å and 6 O at 2.27 to 2.64 Å. One W lies 0.33 Å from a 7-fold site of Hf, with 8 O at 2.01 to 2.72 Å. Those two atoms are 2.04 Å apart.", "relaxation_energy_eV": {"HSE06": 1.06, "DD-r²SCAN": 1.09, "HISS": 1.18, "r²SCAN": 0.92}, "phonon_energy_meV": {"HSE06": 23, "DD-r²SCAN": 24, "HISS": 24, "r²SCAN": 22}, "Huang_Rhys_factor": {"HSE06": 38.0, "DD-r²SCAN": 37.0, "HISS": 41.0, "r²SCAN": 32.0}}], "electron_capture": {"reaction": "W_Hf–O_i(-1) + e⁻ → W_Hf–O_i(-2)", "centre": "repulsive", "energy_released_eV": {"HSE06": 1.21, "DD-r²SCAN": 1.75, "HISS": 1.58, "r²SCAN": 0.78}, "barrier_on_the_curves_eV": {"HSE06": 0.01, "HISS": 0.05, "r²SCAN": 0.01}, "Marcus's_barrier_eV": {"HSE06": 0.0, "DD-r²SCAN": 0.08, "HISS": 0.02, "r²SCAN": 0.01}, "emitted_light_eV": {"HSE06": 0.15, "DD-r²SCAN": 0.66, "HISS": 0.39}, "its_width_at_0_K_eV": {"DD-r²SCAN": 0.46}, "absorbed_light_that_frees_the_carrier_eV": {"HSE06": 2.4, "DD-r²SCAN": 2.95, "HISS": 2.86, "r²SCAN": 1.86}, "direct_multiphonon_cross_section_at_300_K_cm²": {"HSE06": 4.6e-17, "DD-r²SCAN": 1.5e-18, "HISS": 1.5e-17, "r²SCAN": 4e-17}, "its_range_among_the_hybrids_in_decades": 1.5, "in_HSE06": {"coupling_eV_per_u½Å": 0.012, "coupling_taken_at": "W_Hf–O_i(-2)", "Sommerfeld_factor_at_300_K": 0.009, "coefficient_at_300_K_cm³_per_s": 4.3e-10, "cross_section_cm²": {"150 K": 1.2e-17, "450 K": 8.1e-17}, "its_activation_energy_near_300_K_eV": 0.04}}, "hole_capture": {"reaction": "W_Hf–O_i(-2) + h⁺ → W_Hf–O_i(-1)", "centre": "attractive", "energy_released_eV": {"HSE06": 4.51, "DD-r²SCAN": 4.83, "HISS": 5.0, "r²SCAN": 3.8}, "barrier_rests_on_an_extended_curve_in": "HSE06, DD-r²SCAN, HISS and r²SCAN", "barrier_on_the_curves_eV": {"HSE06": "over 2.5", "DD-r²SCAN": "over 2.5", "HISS": "over 2.5", "r²SCAN": "over 2.5"}, "Marcus's_barrier_eV": {"HSE06": "over 2.5", "DD-r²SCAN": "over 2.5", "HISS": "over 2.5", "r²SCAN": 1.97}, "emitted_light_eV": {"HSE06": 3.32, "DD-r²SCAN": 3.63, "HISS": 3.72, "r²SCAN": 2.72}, "its_width_at_0_K_eV": {"HSE06": 0.48, "DD-r²SCAN": 0.49, "HISS": 0.49, "r²SCAN": 0.47}, "absorbed_light_that_frees_the_carrier_eV": {"HSE06": 5.57, "DD-r²SCAN": 5.92, "HISS": 6.18}, "doubts_on_the_cross_section": "In HSE06 the capture releases over three times its relaxation energy, where one vibration gives far too little, and other routes usually take over. An attractive centre often captures much faster through its hydrogen-like states.", "direct_multiphonon_cross_section_at_300_K_cm²": {"HSE06": "under 1e-24", "DD-r²SCAN": "under 1e-24", "HISS": "under 1e-24", "r²SCAN": "under 1e-24"}, "in_HSE06": {"coupling_eV_per_u½Å": 0.0028, "coupling_taken_at": "W_Hf–O_i(-1)", "Sommerfeld_factor_at_300_K": 30.0}}, "agreement_between_methods": {"the_level_lies": {"in the gap's upper half": "HSE06, DD-r²SCAN, HISS and r²SCAN"}, "the_lower_barrier_on_the_curves_is": {"the electron's": "HSE06, DD-r²SCAN, HISS and r²SCAN"}, "the_electron's_capture_is": {"inverted": "HSE06, DD-r²SCAN and HISS", "not inverted": "r²SCAN"}, "the_hole's_capture_is": {"inverted": "HSE06, DD-r²SCAN, HISS and r²SCAN"}, "range_of_λ_among_the_hybrids_as_percent_of_its_mean": 9}, "atoms_in_HSE06": {"orbital_that_takes_the_carrier": "By Löwdin's projections at x = 0.5 and one k-point, which can make like atoms differ, it has 66% on W1 (mostly d), and 1% on the half of the atoms that is furthest from the defect.", "bonds_and_near_distances_that_change_most_Å_from_-1_to_-2": ["O7–W1 2.253 → 2.721", "O2–Hf4 2.828 → 2.984", "O6–W1 2.240 → 2.369", "O7–Hf3 2.194 → 2.078", "Hf2–O1 2.218 → 2.121", "Hf1–O2 2.205 → 2.112"], "columns": "atom | place at x = 0, in Å from the defect's middle | move to x = 1, in Å | moments at x = 0 and 1, in μB | Bader charges likewise", "nearest_atoms": ["O1 | -0.27 -0.94 -0.21 | -0.11 0.04 -0.20 | 0.03 0.04 | -1.25 -1.27", "W1 | 0.27 0.94 0.21 | -0.04 0.04 -0.17 | 0.77 1.51 | 2.83 2.44", "O2 | -1.02 0.29 1.54 | 0.10 -0.11 -0.04 | 0.03 0.03 | -1.26 -1.29", "O3 | -1.21 2.23 -0.07 | -0.16 -0.02 0.01 | 0.04 0.08 | -1.29 -1.31", "O4 | -0.16 0.77 -1.79 | 0.02 0.05 -0.18 | 0.01 0.04 | -1.28 -1.29", "O5 | 1.97 0.03 -0.65 | 0.05 -0.05 -0.01 | 0.01 0.04 | -1.35 -1.39", "Hf1 | -2.19 -1.36 0.66 | 0.06 0.03 -0.01 | 0.01 0.02 | 2.77 2.75", "Hf2 | 0.73 -1.08 -2.19 | -0.01 -0.01 -0.03 | 0.01 0.02 | 2.77 2.76", "O6 | 1.00 2.48 1.68 | 0.05 0.00 0.02 | 0.02 0.02 | -1.37 -1.39", "O7 | 1.47 0.01 1.88 | 0.18 -0.10 0.22 | 0.01 0.04 | -1.37 -1.38", "O8 | 1.46 2.62 -0.88 | 0.00 0.00 -0.01 | 0.01 0.02 | -1.37 -1.38", "O9 | -1.41 -3.17 0.07 | 0.00 0.00 0.00 | 0.00 0.00 | -1.34 -1.35", "O10 | 1.56 -2.60 -0.90 | -0.02 -0.01 0.01 | 0.00 0.00 | -1.40 -1.40", "O11 | -0.94 -2.17 -2.58 | 0.02 -0.06 -0.06 | 0.00 0.00 | -1.36 -1.36", "Hf3 | 2.17 1.51 3.32 | 0.01 -0.02 0.01 | 0.00 0.01 | 2.76 2.75", "Hf4 | -2.86 1.46 3.33 | -0.01 0.01 0.01 | 0.00 0.00 | 2.78 2.77"]}, "curves_in_HSE06": {"columns": "x | Q in u½Å | the cell's energy in eV above its own minimum, of W_Hf–O_i(-1) | of W_Hf–O_i(-2). Brackets mark a point that the curve leaves out, as one charge's electrons are changing their state there or before it, and a dash one that wasn't obtained.", "points": ["-1.10 | -4.12 | 2.668 | –", "-0.87 | -3.27 | 1.458 | –", "-0.63 | -2.35 | 0.650 | (2.116)", "-0.36 | -1.36 | 0.190 | 1.429", "0.00 | 0.00 | 0.000 | 0.779", "0.25 | 0.94 | 0.070 | 0.452", "0.50 | 1.87 | 0.257 | 0.207", "0.75 | 2.81 | 0.539 | 0.053", "1.00 | 3.75 | 0.905 | 0.000", "1.41 | 5.28 | 1.668 | 0.146", "1.82 | 6.84 | (2.650) | 0.603", "2.25 | 8.45 | (3.895) | 1.400", "2.70 | 10.14 | – | 2.600"]}, "host_crystal": {"primitive_cell_Å": ["5.1136 0.0000 -0.0068", "0.0000 5.1816 0.0000", "-0.8647 0.0000 5.2237"], "supercell_matrix": [[-1, 2, -1], [1, 2, 1], [2, -1, -1]], "nearest_image_Å": 12.4, "means_over_directions_in_r²SCAN": {"optical_permittivity": 4.55, "static_permittivity": 17.6, "mean_longitudinal_optical_phonon_meV": 83}, "masses_of_one_band_and_valley_in_HSE06": {"electron": {"density_of_states": 1.6, "harmonic_mean": 1.3}, "hole": {"density_of_states": 3.1, "harmonic_mean": 2.7}}}, "notes_on_the_results": {"notes_with_values_in_HSE06_unless_they_name_another_method": ["This W_Hf–O_i(-2) lies 0.59 eV above the lowest that was found at that charge, which is no longer the defect as it's named. The level between the two charges' lowest states is at 3.92 eV from the valence band's edge.", "In the search for starts this pair at -2 lay above its separated parts at every Fermi level, so there it isn't bound, and would last only while they can't move."]}, "run_times": ["HSE06 relaxation and search for lower electronic states in our DFT code, 4 runs (145 atoms): 31 to 67 s each on one H100.", "HSE06 in our DFT code: both charges' relaxations, the points of both curves, and the searches for lower electronic states (145 atoms): 306 s on one H100.", "HSE06 relaxation of the perfect supercell, and band edges in the primitive cell, in our DFT code (144 atoms): 19 s on one H200.", "HSE06 electron–phonon couplings with the band edges in our DFT code (145 atoms): 219 s on one H100.", "DD-r²SCAN in our DFT code: both charges' relaxations, the points of both curves, and the searches for lower electronic states (145 atoms): 490 s on one H100.", "DD-r²SCAN relaxation of the perfect supercell, and band edges in the primitive cell, in our DFT code (144 atoms): 17 s on one H200.", "HISS in our DFT code: both charges' relaxations, the points of both curves, and the searches for lower electronic states (145 atoms): 386 s on one H100.", "HISS relaxation of the perfect supercell, and band edges in the primitive cell, in our DFT code (144 atoms): 49 s on one H200.", "r²SCAN in our DFT code: both charges' relaxations, the points of both curves, and the searches for lower electronic states (145 atoms): 1,576 s on 32 vCPUs (AMD EPYC 9755).", "r²SCAN relaxation of the perfect supercell, and band edges in the primitive cell, in our DFT code (144 atoms): 20 s on 32 vCPUs (AMD EPYC)."]}